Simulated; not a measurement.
{"material": "amorphous Hf₀.₆Dy₀.₄O₁.₈ on 4H-SiC", "family": "amorphous insulators on GaN and silicon carbide", "design": {"channel": "4H-SiC", "host": "Hf", "guest": "Dy", "share": 0.4, "nitrogen": 0}, "what": "one periodic stack of amorphous Hf₀.₆Dy₀.₄O₁.₈ and 4H-SiC(0001), with two interfaces", "formula": "Dy14Hf21C120H24O75Si120", "method": "Quenched from the melt with the learned potential PET-MAD, and partly relaxed in r²SCAN (our DFT code) with the channel's inner planes held. The barriers use this stack's line-up, HSE06 edges for the channel, and dielectric-dependent PBE0 edges for the vibrating glass. The channel is two mirrored halves, whose backs are capped with hydrogen and face each other across a gap.", "check_against_measurements": {"summary": "Barriers for holes were compared with 18 photoemission values from three groups, mostly of simple oxides on GaN. A change of insulator within one group's values was 0.63 eV off, against 1.03 eV for predicting no change, but among the metal oxides alone it was hardly better than predicting no change. Barriers for electrons failed the same check (1.6 eV off, no better than no change), and oxynitrides, the interface's own dipole and the other properties are unchecked.", "properties": {"barrier for holes": {"bar": "missed, with an error in a change of 0.63 eV, where 0.5 was allowed and predicting no change gives 1.03", "least_change_taken_as_resolved": "0.65 eV"}}, "failed": {"barrier for electrons": "an error in a change of 1.63 eV, against a bar of 0.50 and 1.60 for predicting no change"}}, "known_limit": "Against 12 measured cases on GaN and SiC, ten of this method's conduction edges were within about 0.8 eV, as often high as low. MgO's was about 3 eV too low, and that of an oxide of Al and Ti 1.5 eV too high. So a change in the barrier for electrons between insulators was no better than predicting none. Where our DFT code holds a lanthanide's 4f shell in the core, it uses pslibrary's PAW files with an added f projector. That projector was set by agreement with VASP, so a repeat in VASP isn't wholly independent.", "caveats": ["The learned potential treated Dy as Y. DFT has Dy with its 4f shell in the core, so the edges leave out any 4f levels.", "By our own rule, a cell is partly crystallised if its cations' strongest Bragg peak is over half a perfect crystal's. Glassy ones have 0.15 to 0.4 of it, and some lie between.", "The hybrid's gaps of these glasses can miss those of real films by about 2 eV either way. Silica's is 9.9 eV against a measured 8.9 (Afanas'ev and Stesmans, 2000), and MgO's barriers on GaN are 2.3 eV for holes and 0.1 for electrons, against a measured 1.2 and 2.8 (Supardan and colleagues, 2019)."], "against_photoemission": "This very pair wasn't compared. In the check's HfO₂ on 4H-SiC, the insulator's conduction edge over the channel's valence edge is 0.23 eV above one group's measured value, and the barrier for holes is 0.57 eV above one group's measured value. This design may miss by another amount.", "quench_ps": 13.8, "partly_crystallised": false, "strongest_bragg_peak_of_the_cations": 0.382, "barriers_ev": {"electrons": 0.786, "holes": 2.177}, "r2scan_gap_at_one_k_point_ev": 3.127, "largest_force_left_ev_angstrom": 0.112, "structure_from_learned_potential": {"lattice_angstrom": [[9.228, 5.328, 0.0], [-9.228, 5.328, 0.0], [0.0, 0.0, 44.318]], "sites_fractional": [["Si", 0.9994, 0.5036, 0.6194], ["Si", 0.1632, 0.8354, 0.618], ["Si", 0.9958, 0.9999, 0.6186], ["Si", 0.1606, 0.3327, 0.6184], ["Si", 0.3308, 0.6709, 0.6185], ["Si", 0.33, 0.1708, 0.6178], ["Si", 0.4961, 0.504, 0.6187], ["Si", 0.6659, 0.836, 0.6178], ["Si", 0.4935, 0.9999, 0.6185], ["Si", 0.6641, 0.3359, 0.618], ["Si", 0.8319, 0.6683, 0.6194], ["Si", 0.8305, 0.1709, 0.6184], ["C", 0.1654, 0.6694, 0.6043], ["C", 0.3299, 0.0033, 0.604], ["C", 0.1625, 0.1671, 0.6043], ["C", 0.3288, 0.5017, 0.6049], ["C", 0.4981, 0.8356, 0.6043], ["C", 0.4979, 0.3376, 0.6044], ["C", 0.6645, 0.6676, 0.6045], ["C", 0.8315, 0.0032, 0.6043], ["C", 0.662, 0.1673, 0.6046], ["C", 0.8315, 0.5017, 0.6048], ["C", 0.9969, 0.8348, 0.6044], ["C", 0.9977, 0.3361, 0.6042], ["Si", 0.1664, 0.6668, 0.5617], ["Si", 0.3327, 0.0006, 0.5615], ["Si", 0.1657, 0.1664, 0.5616], ["Si", 0.3323, 0.5003, 0.5618], ["Si", 0.4996, 0.8338, 0.5616], ["Si", 0.4999, 0.3344, 0.5616], ["Si", 0.6663, 0.6664, 0.5618], ["Si", 0.8332, 0.0006, 0.5616], ["Si", 0.6659, 0.1666, 0.5617], ["Si", 0.8331, 0.5004, 0.5619], ["Si", 0.9993, 0.8335, 0.5617], ["Si", 0.9997, 0.334, 0.5617], ["C", 0.1667, 0.5, 0.5475], ["C", 0.3333, 0.8333, 0.5475], ["C", 0.1667, 1.0, 0.5475], ["C", 0.3333, 0.3333, 0.5475], ["C", 0.5, 0.6667, 0.5475], ["C", 0.5, 0.1667, 0.5475], ["C", 0.6667, 0.5, 0.5475], ["C", 0.8333, 0.8333, 0.5475], ["C", 0.6667, 1.0, 0.5475], ["C", 0.8333, 0.3333, 0.5475], ["C", 0.0, 0.6667, 0.5475], ["C", 0.0, 0.1667, 0.5475], ["Si", 0.1667, 0.5, 0.5047], ["Si", 0.3333, 0.8333, 0.5047], ["Si", 0.1667, 1.0, 0.5047], ["Si", 0.3333, 0.3333, 0.5047], ["Si", 0.5, 0.6667, 0.5047], ["Si", 0.5, 0.1667, 0.5047], ["Si", 0.6667, 0.5, 0.5047], ["Si", 0.8333, 0.8333, 0.5047], ["Si", 0.6667, 1.0, 0.5047], ["Si", 0.8333, 0.3333, 0.5047], ["Si", 0.0, 0.6667, 0.5047], ["Si", 0.0, 0.1667, 0.5047], ["C", 0.1667, 0.6667, 0.4905], ["C", 0.3333, 0.0, 0.4905], ["C", 0.1667, 0.1667, 0.4905], ["C", 0.3333, 0.5, 0.4905], ["C", 0.5, 0.8333, 0.4905], ["C", 0.5, 0.3333, 0.4905], ["C", 0.6667, 0.6667, 0.4905], ["C", 0.8333, 0.0, 0.4905], ["C", 0.6667, 0.1667, 0.4905], ["C", 0.8333, 0.5, 0.4905], ["C", 0.0, 0.8333, 0.4905], ["C", 0.0, 0.3333, 0.4905], ["Si", 0.1667, 0.6667, 0.4479], ["Si", 0.3333, 0.0, 0.4479], ["Si", 0.1667, 0.1667, 0.4479], ["Si", 0.3333, 0.5, 0.4479], ["Si", 0.5, 0.8333, 0.4479], ["Si", 0.5, 0.3333, 0.4479], ["Si", 0.6667, 0.6667, 0.4479], ["Si", 0.8333, 0.0, 0.4479], ["Si", 0.6667, 0.1667, 0.4479], ["Si", 0.8333, 0.5, 0.4479], ["Si", 0.0, 0.8333, 0.4479], ["Si", 0.0, 0.3333, 0.4479], ["C", 1.0, 0.5, 0.4338], ["C", 0.1667, 0.8333, 0.4338], ["C", 0.0, 0.0, 0.4338], ["C", 0.1667, 0.3333, 0.4338], ["C", 0.3333, 0.6667, 0.4338], ["C", 0.3333, 0.1667, 0.4338], ["C", 0.5, 0.5, 0.4338], ["C", 0.6667, 0.8333, 0.4338], ["C", 0.5, 1.0, 0.4338], ["C", 0.6667, 0.3333, 0.4338], ["C", 0.8333, 0.6667, 0.4338], ["C", 0.8333, 0.1667, 0.4338], ["Si", 1.0, 0.5, 0.3911], ["Si", 0.1667, 0.8333, 0.3911], ["Si", 0.0, 0.0, 0.3911], ["Si", 0.1667, 0.3333, 0.3911], ["Si", 0.3333, 0.6667, 0.3911], ["Si", 0.3333, 0.1667, 0.3911], ["Si", 0.5, 0.5, 0.3911], ["Si", 0.6667, 0.8333, 0.3911], ["Si", 0.5, 1.0, 0.3911], ["Si", 0.6667, 0.3333, 0.3911], ["Si", 0.8333, 0.6667, 0.3911], ["Si", 0.8333, 0.1667, 0.3911], ["C", 0.1667, 0.6667, 0.3769], ["C", 0.3333, 0.0, 0.3769], ["C", 0.1667, 0.1667, 0.3769], ["C", 0.3333, 0.5, 0.3769], ["C", 0.5, 0.8333, 0.3769], ["C", 0.5, 0.3333, 0.3769], ["C", 0.6667, 0.6667, 0.3769], ["C", 0.8333, 0.0, 0.3769], ["C", 0.6667, 0.1667, 0.3769], ["C", 0.8333, 0.5, 0.3769], ["C", 0.0, 0.8333, 0.3769], ["C", 0.0, 0.3333, 0.3769], ["H", 0.1667, 0.6667, 0.3527], ["H", 0.3333, 0.0, 0.3527], ["H", 0.1667, 0.1667, 0.3527], ["H", 0.3333, 0.5, 0.3527], ["H", 0.5, 0.8333, 0.3527], ["H", 0.5, 0.3333, 0.3527], ["H", 0.6667, 0.6667, 0.3527], ["H", 0.8333, 0.0, 0.3527], ["H", 0.6667, 0.1667, 0.3527], ["H", 0.8333, 0.5, 0.3527], ["H", 0.0, 0.8333, 0.3527], ["H", 0.0, 0.3333, 0.3527], ["Si", 0.0068, 0.5057, 0.0002], ["Si", 0.1646, 0.8349, 0.0003], ["Si", 0.0066, 0.0102, 0.0011], ["Si", 0.1734, 0.341, 0.9985], ["Si", 0.338, 0.6748, 0.0002], ["Si", 0.3368, 0.1648, 0.9989], ["Si", 0.5022, 0.5018, 0.9986], ["Si", 0.6727, 0.839, 0.9993], ["Si", 0.5057, 0.0044, 0.9999], ["Si", 0.6714, 0.3417, 0.9994], ["Si", 0.8376, 0.6742, 0.0003], ["Si", 0.8359, 0.1714, 0.0001], ["C", 0.1695, 0.6705, 0.0147], ["C", 0.3364, 0.0003, 0.0139], ["C", 0.1744, 0.1747, 0.0136], ["C", 0.3381, 0.5058, 0.0133], ["C", 0.5062, 0.8387, 0.0139], ["C", 0.5024, 0.3355, 0.0132], ["C", 0.6681, 0.6693, 0.0133], ["C", 0.8366, 0.0056, 0.0142], ["C", 0.6701, 0.1736, 0.0137], ["C", 0.8385, 0.5064, 0.0135], ["C", 0.0009, 0.8394, 0.0148], ["C", 0.0043, 0.3366, 0.0135], ["Si", 0.1671, 0.6672, 0.057], ["Si", 0.3339, 0.0, 0.0566], ["Si", 0.1684, 0.1685, 0.0565], ["Si", 0.3342, 0.5007, 0.0564], ["Si", 0.501, 0.8342, 0.0567], ["Si", 0.5002, 0.3335, 0.0563], ["Si", 0.6665, 0.667, 0.0565], ["Si", 0.8336, 0.0009, 0.0568], ["Si", 0.667, 0.1679, 0.0567], ["Si", 0.8342, 0.5011, 0.0567], ["Si", 0.9999, 0.8342, 0.0571], ["Si", 0.001, 0.3337, 0.0565], ["C", 0.1667, 0.5, 0.0709], ["C", 0.3333, 0.8333, 0.0709], ["C", 0.1667, 1.0, 0.0709], ["C", 0.3333, 0.3333, 0.0709], ["C", 0.5, 0.6667, 0.0709], ["C", 0.5, 0.1667, 0.0709], ["C", 0.6667, 0.5, 0.0709], ["C", 0.8333, 0.8333, 0.0709], ["C", 0.6667, 1.0, 0.0709], ["C", 0.8333, 0.3333, 0.0709], ["C", 0.0, 0.6667, 0.0709], ["C", 0.0, 0.1667, 0.0709], ["Si", 0.1667, 0.5, 0.1136], ["Si", 0.3333, 0.8333, 0.1136], ["Si", 0.1667, 1.0, 0.1136], ["Si", 0.3333, 0.3333, 0.1136], ["Si", 0.5, 0.6667, 0.1136], ["Si", 0.5, 0.1667, 0.1136], ["Si", 0.6667, 0.5, 0.1136], ["Si", 0.8333, 0.8333, 0.1136], ["Si", 0.6667, 1.0, 0.1136], ["Si", 0.8333, 0.3333, 0.1136], ["Si", 0.0, 0.6667, 0.1136], ["Si", 0.0, 0.1667, 0.1136], ["C", 0.1667, 0.6667, 0.1279], ["C", 0.3333, 0.0, 0.1279], ["C", 0.1667, 0.1667, 0.1279], ["C", 0.3333, 0.5, 0.1279], ["C", 0.5, 0.8333, 0.1279], ["C", 0.5, 0.3333, 0.1279], ["C", 0.6667, 0.6667, 0.1279], ["C", 0.8333, 0.0, 0.1279], ["C", 0.6667, 0.1667, 0.1279], ["C", 0.8333, 0.5, 0.1279], ["C", 0.0, 0.8333, 0.1279], ["C", 0.0, 0.3333, 0.1279], ["Si", 0.1667, 0.6667, 0.1705], ["Si", 0.3333, 0.0, 0.1705], ["Si", 0.1667, 0.1667, 0.1705], ["Si", 0.3333, 0.5, 0.1705], ["Si", 0.5, 0.8333, 0.1705], ["Si", 0.5, 0.3333, 0.1705], ["Si", 0.6667, 0.6667, 0.1705], ["Si", 0.8333, 0.0, 0.1705], ["Si", 0.6667, 0.1667, 0.1705], ["Si", 0.8333, 0.5, 0.1705], ["Si", 0.0, 0.8333, 0.1705], ["Si", 0.0, 0.3333, 0.1705], ["C", 1.0, 0.5, 0.1845], ["C", 0.1667, 0.8333, 0.1845], ["C", 0.0, 0.0, 0.1845], ["C", 0.1667, 0.3333, 0.1845], ["C", 0.3333, 0.6667, 0.1845], ["C", 0.3333, 0.1667, 0.1845], ["C", 0.5, 0.5, 0.1845], ["C", 0.6667, 0.8333, 0.1845], ["C", 0.5, 1.0, 0.1845], ["C", 0.6667, 0.3333, 0.1845], ["C", 0.8333, 0.6667, 0.1845], ["C", 0.8333, 0.1667, 0.1845], ["Si", 1.0, 0.5, 0.2273], ["Si", 0.1667, 0.8333, 0.2273], ["Si", 0.0, 0.0, 0.2273], ["Si", 0.1667, 0.3333, 0.2273], ["Si", 0.3333, 0.6667, 0.2273], ["Si", 0.3333, 0.1667, 0.2273], ["Si", 0.5, 0.5, 0.2273], ["Si", 0.6667, 0.8333, 0.2273], ["Si", 0.5, 1.0, 0.2273], ["Si", 0.6667, 0.3333, 0.2273], ["Si", 0.8333, 0.6667, 0.2273], ["Si", 0.8333, 0.1667, 0.2273], ["C", 0.1667, 0.6667, 0.2415], ["C", 0.3333, 0.0, 0.2415], ["C", 0.1667, 0.1667, 0.2415], ["C", 0.3333, 0.5, 0.2415], ["C", 0.5, 0.8333, 0.2415], ["C", 0.5, 0.3333, 0.2415], ["C", 0.6667, 0.6667, 0.2415], ["C", 0.8333, 0.0, 0.2415], ["C", 0.6667, 0.1667, 0.2415], ["C", 0.8333, 0.5, 0.2415], ["C", 0.0, 0.8333, 0.2415], ["C", 0.0, 0.3333, 0.2415], ["H", 0.1667, 0.6667, 0.2656], ["H", 0.3333, 0.0, 0.2656], ["H", 0.1667, 0.1667, 0.2656], ["H", 0.3333, 0.5, 0.2656], ["H", 0.5, 0.8333, 0.2656], ["H", 0.5, 0.3333, 0.2656], ["H", 0.6667, 0.6667, 0.2656], ["H", 0.8333, 0.0, 0.2656], ["H", 0.6667, 0.1667, 0.2656], ["H", 0.8333, 0.5, 0.2656], ["H", 0.0, 0.8333, 0.2656], ["H", 0.0, 0.3333, 0.2656], ["Hf", 0.7816, 0.451, 0.8166], ["Hf", 0.9401, 0.8538, 0.8039], ["O", 0.9564, 0.3084, 0.7132], ["O", 0.158, 0.4198, 0.7722], ["O", 0.2063, 0.8139, 0.849], ["O", 0.0569, 0.3175, 0.8314], ["O", 0.9116, 0.4131, 0.7846], ["O", 0.3418, 0.6874, 0.6564], ["O", 0.3369, 0.1505, 0.962], ["O", 0.7203, 0.1203, 0.7643], ["O", 0.4867, 0.5969, 0.7635], ["Dy", 0.3181, 0.9275, 0.9321], ["O", 0.9573, 0.1275, 0.7794], ["Hf", 0.664, 0.5785, 0.7472], ["O", 0.3278, 0.514, 0.9039], ["O", 0.6111, 0.4216, 0.8429], ["Dy", 0.3743, 0.7607, 0.8696], ["O", 0.1485, 0.1905, 0.7087], ["O", 0.0447, 0.8496, 0.714], ["O", 0.3531, 0.3616, 0.821], ["O", 0.1872, 0.3587, 0.961], ["O", 0.8192, 0.4882, 0.9087], ["Hf", 0.6732, 0.526, 0.9314], ["O", 0.6718, 0.6787, 0.7067], ["O", 0.8135, 0.5335, 0.7263], ["O", 0.3921, 0.1144, 0.8322], ["O", 0.0896, 0.0558, 0.8232], ["Dy", 0.0122, 0.6881, 0.7525], ["O", 0.2883, 0.2267, 0.7718], ["O", 0.1228, 0.9055, 0.776], ["Dy", 0.8403, 0.4078, 0.6898], ["O", 0.5175, 0.0047, 0.9625], ["O", 0.5081, 0.9004, 0.828], ["O", 0.1969, 0.2205, 0.885], ["O", 0.6891, 0.3653, 0.9616], ["O", 0.1545, 0.316, 0.6557], ["O", 0.3013, 0.5953, 0.8323], ["O", 0.3396, 0.1894, 0.655], ["O", 0.8232, 0.1737, 0.9625], ["Hf", 0.2746, 0.7989, 0.6863], ["Dy", 0.5777, 0.2285, 0.873], ["O", 0.8374, 0.6765, 0.656], ["O", 0.8427, 0.9798, 0.9097], ["Hf", 0.8812, 0.8259, 0.6892], ["O", 0.1657, 0.8332, 0.6547], ["Dy", 0.3207, 0.8998, 0.8034], ["O", 0.3573, 0.9893, 0.7102], ["O", 0.6645, 0.8285, 0.6546], ["O", 0.5024, 0.8886, 0.9073], ["O", 0.9229, 0.6584, 0.8029], ["Dy", 0.0033, 0.6726, 0.88], ["Hf", 0.8462, 0.3474, 0.9347], ["O", 0.9271, 0.8118, 0.8524], ["Hf", 0.1034, 0.5159, 0.8141], ["Hf", 0.4518, 0.2638, 0.7996], ["O", 0.4368, 0.0862, 0.7691], ["Dy", 0.2225, 0.0622, 0.7369], ["O", 0.1465, 0.83, 0.9643], ["O", 0.6364, 0.4263, 0.781], ["O", 0.0012, 0.508, 0.6557], ["O", 0.82, 0.7528, 0.7635], ["Hf", 0.1504, 0.2422, 0.8013], ["O", 0.0134, 0.0233, 0.9644], ["O", 0.6565, 0.328, 0.6556], ["Dy", 0.4254, 0.4577, 0.8652], ["O", 0.7177, 0.1809, 0.9073], ["Hf", 0.9314, 0.2741, 0.7573], ["O", 0.3498, 0.5228, 0.7092], ["Hf", 0.921, 0.8686, 0.9344], ["O", 0.1969, 0.6965, 0.9064], ["O", 0.9857, 0.9972, 0.6561], ["O", 0.0192, 0.3832, 0.9103], ["O", 0.4396, 0.2842, 0.71], ["O", 0.6473, 0.1823, 0.7097], ["Dy", 0.3111, 0.2878, 0.9301], ["O", 0.7511, 0.8508, 0.8157], ["O", 0.3766, 0.0855, 0.896], ["O", 0.0127, 0.4983, 0.9629], ["O", 0.8328, 0.6819, 0.9624], ["O", 0.7556, 0.7068, 0.9058], ["Hf", 0.5381, 0.0151, 0.7409], ["O", 0.6896, 0.8533, 0.9621], ["Hf", 0.5176, 0.6946, 0.6842], ["Hf", 0.6714, 0.9946, 0.9328], ["O", 0.4786, 0.5089, 0.6563], ["O", 0.172, 0.6598, 0.7201], ["O", 0.5179, 0.3871, 0.903], ["O", 0.4726, 0.9953, 0.6556], ["O", 0.4535, 0.8291, 0.7689], ["Hf", 0.4945, 0.167, 0.682], ["O", 0.8139, 0.0444, 0.8571], ["O", 0.8463, 0.9802, 0.7064], ["O", 0.7008, 0.24, 0.8297], ["O", 0.5594, 0.6953, 0.8592], ["O", 0.3334, 0.6824, 0.9635], ["Hf", 0.7667, 0.8424, 0.8675], ["O", 0.1888, 0.673, 0.781], ["O", 0.0744, 0.8863, 0.907], ["O", 0.8367, 0.1817, 0.6551], ["Dy", 0.7345, 0.0671, 0.8141], ["Hf", 0.3143, 0.626, 0.748], ["Hf", 0.319, 0.3445, 0.6865], ["O", 0.9585, 0.5064, 0.8454], ["Dy", 0.1961, 0.0226, 0.8643], ["O", 0.4636, 0.8151, 0.711], ["Hf", 0.2027, 0.5409, 0.9325], ["Dy", 0.5186, 0.7114, 0.8076], ["O", 0.5065, 0.4904, 0.9611], ["Hf", 0.9673, 0.158, 0.6851], ["Dy", 0.9966, 0.2243, 0.8776]]}, "structure_after_r2scan": {"lattice_angstrom": [[9.228, 5.328, 0.0], [-9.228, 5.328, 0.0], [0.0, 0.0, 44.318]], "sites_fractional": [["Si", 0.0004, 0.501, 0.6195], ["Si", 0.1637, 0.8323, 0.6181], ["Si", 0.9958, 0.9952, 0.6186], ["Si", 0.1612, 0.3291, 0.6186], ["Si", 0.3307, 0.6674, 0.6182], ["Si", 0.3308, 0.1671, 0.6181], ["Si", 0.4959, 0.5004, 0.6185], ["Si", 0.6661, 0.8322, 0.618], ["Si", 0.4943, 0.9973, 0.6185], ["Si", 0.6645, 0.3317, 0.6183], ["Si", 0.8311, 0.6641, 0.6189], ["Si", 0.8317, 0.1678, 0.6188], ["C", 0.1656, 0.6668, 0.6042], ["C", 0.3302, 0.0004, 0.6041], ["C", 0.1631, 0.1637, 0.6046], ["C", 0.3286, 0.4985, 0.6049], ["C", 0.4988, 0.8328, 0.6045], ["C", 0.4986, 0.3344, 0.6047], ["C", 0.6643, 0.6646, 0.6044], ["C", 0.8317, 0.0002, 0.6047], ["C", 0.6634, 0.1644, 0.6048], ["C", 0.8315, 0.498, 0.6049], ["C", 0.9972, 0.8312, 0.6043], ["C", 0.9983, 0.3333, 0.6045], ["Si", 0.1664, 0.6664, 0.5617], ["Si", 0.3326, 0.0001, 0.5616], ["Si", 0.1657, 0.1656, 0.5617], ["Si", 0.3321, 0.4997, 0.5618], ["Si", 0.4998, 0.8334, 0.5617], ["Si", 0.5001, 0.3339, 0.5617], ["Si", 0.6662, 0.6659, 0.5617], ["Si", 0.8331, 0.0001, 0.5618], ["Si", 0.6662, 0.1661, 0.5618], ["Si", 0.833, 0.4995, 0.562], ["Si", 0.9995, 0.833, 0.5617], ["Si", 0.9999, 0.3335, 0.5619], ["C", 0.1667, 0.5, 0.5475], ["C", 0.3333, 0.8333, 0.5475], ["C", 0.1667, 1.0, 0.5475], ["C", 0.3333, 0.3333, 0.5475], ["C", 0.5, 0.6667, 0.5475], ["C", 0.5, 0.1667, 0.5475], ["C", 0.6667, 0.5, 0.5475], ["C", 0.8333, 0.8333, 0.5475], ["C", 0.6667, 1.0, 0.5475], ["C", 0.8333, 0.3333, 0.5475], ["C", 0.0, 0.6667, 0.5475], ["C", 0.0, 0.1667, 0.5475], ["Si", 0.1667, 0.5, 0.5047], ["Si", 0.3333, 0.8333, 0.5047], ["Si", 0.1667, 1.0, 0.5047], ["Si", 0.3333, 0.3333, 0.5047], ["Si", 0.5, 0.6667, 0.5047], ["Si", 0.5, 0.1667, 0.5047], ["Si", 0.6667, 0.5, 0.5047], ["Si", 0.8333, 0.8333, 0.5047], ["Si", 0.6667, 1.0, 0.5047], ["Si", 0.8333, 0.3333, 0.5047], ["Si", 0.0, 0.6667, 0.5047], ["Si", 0.0, 0.1667, 0.5047], ["C", 0.1667, 0.6667, 0.4905], ["C", 0.3333, 0.0, 0.4905], ["C", 0.1667, 0.1667, 0.4905], ["C", 0.3333, 0.5, 0.4905], ["C", 0.5, 0.8333, 0.4905], ["C", 0.5, 0.3333, 0.4905], ["C", 0.6667, 0.6667, 0.4905], ["C", 0.8333, 0.0, 0.4905], ["C", 0.6667, 0.1667, 0.4905], ["C", 0.8333, 0.5, 0.4905], ["C", 0.0, 0.8333, 0.4905], ["C", 0.0, 0.3333, 0.4905], ["Si", 0.1667, 0.6667, 0.4479], ["Si", 0.3333, 0.0, 0.4479], ["Si", 0.1667, 0.1667, 0.4479], ["Si", 0.3333, 0.5, 0.4479], ["Si", 0.5, 0.8333, 0.4479], ["Si", 0.5, 0.3333, 0.4479], ["Si", 0.6667, 0.6667, 0.4479], ["Si", 0.8333, 0.0, 0.4479], ["Si", 0.6667, 0.1667, 0.4479], ["Si", 0.8333, 0.5, 0.4479], ["Si", 0.0, 0.8333, 0.4479], ["Si", 0.0, 0.3333, 0.4479], ["C", 1.0, 0.5, 0.4338], ["C", 0.1667, 0.8333, 0.4338], ["C", 0.0, 0.0, 0.4338], ["C", 0.1667, 0.3333, 0.4338], ["C", 0.3333, 0.6667, 0.4338], ["C", 0.3333, 0.1667, 0.4338], ["C", 0.5, 0.5, 0.4338], ["C", 0.6667, 0.8333, 0.4338], ["C", 0.5, 1.0, 0.4338], ["C", 0.6667, 0.3333, 0.4338], ["C", 0.8333, 0.6667, 0.4338], ["C", 0.8333, 0.1667, 0.4338], ["Si", 1.0, 0.5, 0.3911], ["Si", 0.1667, 0.8333, 0.3911], ["Si", 0.0, 0.0, 0.3911], ["Si", 0.1667, 0.3333, 0.3911], ["Si", 0.3333, 0.6667, 0.3911], ["Si", 0.3333, 0.1667, 0.3911], ["Si", 0.5, 0.5, 0.3911], ["Si", 0.6667, 0.8333, 0.3911], ["Si", 0.5, 1.0, 0.3911], ["Si", 0.6667, 0.3333, 0.3911], ["Si", 0.8333, 0.6667, 0.3911], ["Si", 0.8333, 0.1667, 0.3911], ["C", 0.1667, 0.6667, 0.3769], ["C", 0.3333, 0.0, 0.3769], ["C", 0.1667, 0.1667, 0.3769], ["C", 0.3333, 0.5, 0.3769], ["C", 0.5, 0.8333, 0.3769], ["C", 0.5, 0.3333, 0.3769], ["C", 0.6667, 0.6667, 0.3769], ["C", 0.8333, 0.0, 0.3769], ["C", 0.6667, 0.1667, 0.3769], ["C", 0.8333, 0.5, 0.3769], ["C", 0.0, 0.8333, 0.3769], ["C", 0.0, 0.3333, 0.3769], ["H", 0.1667, 0.6667, 0.3527], ["H", 0.3333, 0.0, 0.3527], ["H", 0.1667, 0.1667, 0.3527], ["H", 0.3333, 0.5, 0.3527], ["H", 0.5, 0.8333, 0.3527], ["H", 0.5, 0.3333, 0.3527], ["H", 0.6667, 0.6667, 0.3527], ["H", 0.8333, 0.0, 0.3527], ["H", 0.6667, 0.1667, 0.3527], ["H", 0.8333, 0.5, 0.3527], ["H", 0.0, 0.8333, 0.3527], ["H", 0.0, 0.3333, 0.3527], ["Si", 0.0049, 0.501, 0.0002], ["Si", 0.1621, 0.8311, 0.0002], ["Si", 0.0044, 0.0052, 0.0007], ["Si", 0.1715, 0.336, 0.999], ["Si", 0.3355, 0.6707, 1.0], ["Si", 0.3358, 0.161, 0.999], ["Si", 0.5004, 0.4973, 0.9988], ["Si", 0.6706, 0.8338, 0.9997], ["Si", 0.5039, 0.9996, 0.9995], ["Si", 0.6696, 0.3366, 0.9996], ["Si", 0.8352, 0.6686, 0.0006], ["Si", 0.8339, 0.1662, 0.0002], ["C", 0.1676, 0.667, 0.0145], ["C", 0.3349, 0.9963, 0.0137], ["C", 0.1723, 0.1699, 0.0136], ["C", 0.3365, 0.5025, 0.0133], ["C", 0.504, 0.8343, 0.0139], ["C", 0.5012, 0.3318, 0.0134], ["C", 0.6665, 0.665, 0.0135], ["C", 0.8354, 0.0016, 0.0142], ["C", 0.6681, 0.1689, 0.0136], ["C", 0.8372, 0.5021, 0.0136], ["C", 0.9989, 0.8353, 0.0147], ["C", 0.0024, 0.3324, 0.0135], ["Si", 0.1667, 0.6666, 0.0568], ["Si", 0.3337, 0.9991, 0.0564], ["Si", 0.1679, 0.1676, 0.0564], ["Si", 0.3341, 0.5004, 0.0563], ["Si", 0.5006, 0.8334, 0.0566], ["Si", 0.5, 0.3328, 0.0563], ["Si", 0.6661, 0.6662, 0.0565], ["Si", 0.8335, 0.0003, 0.0568], ["Si", 0.6664, 0.167, 0.0565], ["Si", 0.8341, 0.5005, 0.0566], ["Si", 0.9995, 0.8335, 0.057], ["Si", 0.0006, 0.3329, 0.0565], ["C", 0.1667, 0.5, 0.0709], ["C", 0.3333, 0.8333, 0.0709], ["C", 0.1667, 1.0, 0.0709], ["C", 0.3333, 0.3333, 0.0709], ["C", 0.5, 0.6667, 0.0709], ["C", 0.5, 0.1667, 0.0709], ["C", 0.6667, 0.5, 0.0709], ["C", 0.8333, 0.8333, 0.0709], ["C", 0.6667, 1.0, 0.0709], ["C", 0.8333, 0.3333, 0.0709], ["C", 0.0, 0.6667, 0.0709], ["C", 0.0, 0.1667, 0.0709], ["Si", 0.1667, 0.5, 0.1136], ["Si", 0.3333, 0.8333, 0.1136], ["Si", 0.1667, 1.0, 0.1136], ["Si", 0.3333, 0.3333, 0.1136], ["Si", 0.5, 0.6667, 0.1136], ["Si", 0.5, 0.1667, 0.1136], ["Si", 0.6667, 0.5, 0.1136], ["Si", 0.8333, 0.8333, 0.1136], ["Si", 0.6667, 1.0, 0.1136], ["Si", 0.8333, 0.3333, 0.1136], ["Si", 0.0, 0.6667, 0.1136], ["Si", 0.0, 0.1667, 0.1136], ["C", 0.1667, 0.6667, 0.1279], ["C", 0.3333, 0.0, 0.1279], ["C", 0.1667, 0.1667, 0.1279], ["C", 0.3333, 0.5, 0.1279], ["C", 0.5, 0.8333, 0.1279], ["C", 0.5, 0.3333, 0.1279], ["C", 0.6667, 0.6667, 0.1279], ["C", 0.8333, 0.0, 0.1279], ["C", 0.6667, 0.1667, 0.1279], ["C", 0.8333, 0.5, 0.1279], ["C", 0.0, 0.8333, 0.1279], ["C", 0.0, 0.3333, 0.1279], ["Si", 0.1667, 0.6667, 0.1705], ["Si", 0.3333, 0.0, 0.1705], ["Si", 0.1667, 0.1667, 0.1705], ["Si", 0.3333, 0.5, 0.1705], ["Si", 0.5, 0.8333, 0.1705], ["Si", 0.5, 0.3333, 0.1705], ["Si", 0.6667, 0.6667, 0.1705], ["Si", 0.8333, 0.0, 0.1705], ["Si", 0.6667, 0.1667, 0.1705], ["Si", 0.8333, 0.5, 0.1705], ["Si", 0.0, 0.8333, 0.1705], ["Si", 0.0, 0.3333, 0.1705], ["C", 1.0, 0.5, 0.1845], ["C", 0.1667, 0.8333, 0.1845], ["C", 0.0, 0.0, 0.1845], ["C", 0.1667, 0.3333, 0.1845], ["C", 0.3333, 0.6667, 0.1845], ["C", 0.3333, 0.1667, 0.1845], ["C", 0.5, 0.5, 0.1845], ["C", 0.6667, 0.8333, 0.1845], ["C", 0.5, 1.0, 0.1845], ["C", 0.6667, 0.3333, 0.1845], ["C", 0.8333, 0.6667, 0.1845], ["C", 0.8333, 0.1667, 0.1845], ["Si", 1.0, 0.5, 0.2273], ["Si", 0.1667, 0.8333, 0.2273], ["Si", 0.0, 0.0, 0.2273], ["Si", 0.1667, 0.3333, 0.2273], ["Si", 0.3333, 0.6667, 0.2273], ["Si", 0.3333, 0.1667, 0.2273], ["Si", 0.5, 0.5, 0.2273], ["Si", 0.6667, 0.8333, 0.2273], ["Si", 0.5, 1.0, 0.2273], ["Si", 0.6667, 0.3333, 0.2273], ["Si", 0.8333, 0.6667, 0.2273], ["Si", 0.8333, 0.1667, 0.2273], ["C", 0.1667, 0.6667, 0.2415], ["C", 0.3333, 0.0, 0.2415], ["C", 0.1667, 0.1667, 0.2415], ["C", 0.3333, 0.5, 0.2415], ["C", 0.5, 0.8333, 0.2415], ["C", 0.5, 0.3333, 0.2415], ["C", 0.6667, 0.6667, 0.2415], ["C", 0.8333, 0.0, 0.2415], ["C", 0.6667, 0.1667, 0.2415], ["C", 0.8333, 0.5, 0.2415], ["C", 0.0, 0.8333, 0.2415], ["C", 0.0, 0.3333, 0.2415], ["H", 0.1667, 0.6667, 0.2656], ["H", 0.3333, 0.0, 0.2656], ["H", 0.1667, 0.1667, 0.2656], ["H", 0.3333, 0.5, 0.2656], ["H", 0.5, 0.8333, 0.2656], ["H", 0.5, 0.3333, 0.2656], ["H", 0.6667, 0.6667, 0.2656], ["H", 0.8333, 0.0, 0.2656], ["H", 0.6667, 0.1667, 0.2656], ["H", 0.8333, 0.5, 0.2656], ["H", 0.0, 0.8333, 0.2656], ["H", 0.0, 0.3333, 0.2656], ["Hf", 0.7694, 0.4213, 0.8171], ["Hf", 0.9264, 0.8218, 0.8042], ["O", 0.956, 0.2896, 0.714], ["O", 0.1457, 0.3896, 0.7725], ["O", 0.1988, 0.788, 0.8489], ["O", 0.0474, 0.2885, 0.8323], ["O", 0.8986, 0.3805, 0.7853], ["O", 0.3399, 0.68, 0.6561], ["O", 0.3366, 0.1461, 0.9624], ["O", 0.7064, 0.0876, 0.7642], ["O", 0.4715, 0.563, 0.763], ["Dy", 0.3146, 0.9045, 0.9319], ["O", 0.9454, 0.0993, 0.7799], ["Hf", 0.6458, 0.539, 0.7449], ["O", 0.3242, 0.4946, 0.9047], ["O", 0.6059, 0.3994, 0.8443], ["Dy", 0.3706, 0.7392, 0.8693], ["O", 0.1545, 0.1749, 0.708], ["O", 0.0298, 0.8219, 0.7144], ["O", 0.3426, 0.3295, 0.8214], ["O", 0.1853, 0.3504, 0.9616], ["O", 0.8153, 0.4764, 0.9091], ["Hf", 0.666, 0.5108, 0.932], ["O", 0.6663, 0.6658, 0.7071], ["O", 0.8023, 0.5016, 0.7255], ["O", 0.3822, 0.0856, 0.8319], ["O", 0.0795, 0.0254, 0.8227], ["Dy", 0.9954, 0.6562, 0.7528], ["O", 0.2741, 0.1958, 0.7717], ["O", 0.1069, 0.8743, 0.7758], ["Dy", 0.8422, 0.3859, 0.6889], ["O", 0.5151, 0.9952, 0.9621], ["O", 0.4977, 0.8719, 0.8267], ["O", 0.1863, 0.1968, 0.8854], ["O", 0.6872, 0.3561, 0.9619], ["O", 0.1559, 0.3094, 0.6559], ["O", 0.2926, 0.5675, 0.8325], ["O", 0.3412, 0.1829, 0.6556], ["O", 0.8206, 0.1646, 0.9626], ["Hf", 0.2683, 0.7844, 0.6861], ["Dy", 0.5728, 0.2075, 0.8739], ["O", 0.834, 0.6682, 0.6555], ["O", 0.8441, 0.9673, 0.91], ["Hf", 0.8727, 0.8099, 0.6891], ["O", 0.1659, 0.8287, 0.6549], ["Dy", 0.3075, 0.8692, 0.803], ["O", 0.3492, 0.9794, 0.7097], ["O", 0.6651, 0.8211, 0.6551], ["O", 0.5044, 0.8717, 0.9068], ["O", 0.9143, 0.6295, 0.8046], ["Dy", 0.9994, 0.651, 0.8795], ["Hf", 0.8443, 0.3368, 0.9348], ["O", 0.9174, 0.7866, 0.8531], ["Hf", 0.0917, 0.4861, 0.815], ["Hf", 0.4388, 0.2313, 0.7988], ["O", 0.4211, 0.0556, 0.769], ["Dy", 0.2037, 0.03, 0.7371], ["O", 0.1415, 0.8255, 0.9641], ["O", 0.6246, 0.3958, 0.7811], ["O", 0.0046, 0.5054, 0.656], ["O", 0.8012, 0.7073, 0.7642], ["Hf", 0.1391, 0.2126, 0.8019], ["O", 0.0098, 0.0135, 0.9639], ["O", 0.6574, 0.3178, 0.6559], ["Dy", 0.4165, 0.4326, 0.8652], ["O", 0.72, 0.1688, 0.9069], ["Hf", 0.9163, 0.2426, 0.7575], ["O", 0.3436, 0.5122, 0.7083], ["Hf", 0.9226, 0.8542, 0.9347], ["O", 0.1962, 0.6809, 0.9062], ["O", 0.984, 0.9867, 0.6562], ["O", 0.0171, 0.3689, 0.9107], ["O", 0.4629, 0.3008, 0.7097], ["O", 0.6417, 0.162, 0.7103], ["Dy", 0.302, 0.2737, 0.9303], ["O", 0.7396, 0.8223, 0.8159], ["O", 0.3711, 0.0614, 0.8957], ["O", 0.0101, 0.4895, 0.9628], ["O", 0.8283, 0.6708, 0.9627], ["O", 0.7482, 0.6939, 0.9072], ["Hf", 0.5267, 0.9901, 0.7401], ["O", 0.6853, 0.844, 0.9627], ["Hf", 0.5148, 0.6858, 0.6839], ["Hf", 0.6707, 0.9818, 0.9328], ["O", 0.4772, 0.5025, 0.656], ["O", 0.1695, 0.6452, 0.7206], ["O", 0.5107, 0.3676, 0.904], ["O", 0.4748, 0.9933, 0.6554], ["O", 0.437, 0.7967, 0.7677], ["Hf", 0.4949, 0.1593, 0.6828], ["O", 0.8017, 0.0174, 0.8573], ["O", 0.8514, 0.9712, 0.7075], ["O", 0.6898, 0.2113, 0.8306], ["O", 0.5502, 0.6693, 0.859], ["O", 0.3278, 0.6772, 0.9632], ["Hf", 0.7574, 0.8176, 0.8681], ["O", 0.1721, 0.6409, 0.7817], ["O", 0.0705, 0.8644, 0.9066], ["O", 0.8409, 0.1781, 0.6559], ["Dy", 0.7232, 0.0385, 0.8142], ["Hf", 0.2967, 0.5909, 0.7487], ["Hf", 0.3226, 0.3358, 0.6864], ["O", 0.9481, 0.4768, 0.8462], ["Dy", 0.1889, 1.0, 0.8644], ["O", 0.4647, 0.8135, 0.7086], ["Hf", 0.2003, 0.5261, 0.9329], ["Dy", 0.5085, 0.6828, 0.8067], ["O", 0.5031, 0.4828, 0.9614], ["Hf", 0.9718, 0.1455, 0.6848], ["Dy", 0.9826, 0.199, 0.8788]]}, "definitions": "The barrier for holes is the channel's valence edge less the insulator's, and that for electrons is the insulator's conduction edge less the channel's. By our own rule, the glass's valence edge passes over one filled level for every 20 anions, which in oxides usually puts it 0.2 to 0.7 eV under the highest, and with nitrogen can put it further. Its conduction edge passes over up to as many empty levels that are spread over fewer than ten atoms.", "run_times": ["r²SCAN and HSE06 on the channel's crystal in our DFT code (8 atoms): 8 s on 16 vCPUs (Intel Xeon).", "melt, quench and vibrations of the glass with PET-MAD, 6 runs (98 atoms): 1,122 to 1,716 s each on 4 vCPUs (AMD EPYC, Intel Xeon).", "r²SCAN relaxation of the glass in our DFT code, 6 runs (98 atoms): 154 to 980 s each on 16 vCPUs (Intel Xeon).", "levels of the glass in our DFT code, once with HSE06 and twice with dielectric-dependent PBE0, 6 runs (98 atoms): 552 to 816 s each on 16 vCPUs (AMD EPYC, Intel Xeon).", "melt and quench of the insulator on the channel with PET-MAD, 10 runs (278 atoms): 768 to 1,799 s each on 16 vCPUs (AMD EPYC, Intel Xeon).", "r²SCAN relaxation of the stack in our DFT code, 10 runs (374 atoms): 291 to 615 s each on 16 vCPUs (AMD EPYC, Intel Xeon)."]}